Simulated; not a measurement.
{"formula": "ScCuB4", "space_group": "Pbam", "property": "electric field gradients and quadrupole couplings", "method": {"name": "r²SCAN", "program": "dft", "known_error": "In our tests on 74 crystals, 83 quadrupole couplings of various elements lay typically 10% from the measured ones, and within 25% four times in five, though small ones can be far off."}, "notes": ["The gradients are for atoms at rest. Vzz is the tensor's principal value of largest size. A coupling is the size of eQVzz/h, for the isotope's tabulated quadrupole moment Q (Stone, IAEA, INDC(NDS)-0833, 2021). A site's number counts its element's sites in the structure's order."], "caution": "Some of these results are doubtful; see the notes after them.", "values": {"sites": {"Sc": {"Vzz_1e21_V_per_m2": -0.49, "asymmetry": 0.23, "isotope": "45Sc", "quadrupole_coupling_size_MHz": 2.62, "highest_NQR_line_MHz": 0.557}, "Cu": {"Vzz_1e21_V_per_m2": 1.55, "asymmetry": 0.09, "Vzz_axis": "at 51° to its shortest bond (to B)", "isotope": "63Cu", "quadrupole_coupling_size_MHz": 8.23, "highest_NQR_line_MHz": 4.12}, "B1": {"Vzz_1e21_V_per_m2": 1.49, "asymmetry": 0.52, "isotope": "11B", "quadrupole_coupling_size_MHz": 1.46, "highest_NQR_line_MHz": 0.763}, "B2": {"Vzz_1e21_V_per_m2": 1.95, "asymmetry": 0.48, "isotope": "11B", "quadrupole_coupling_size_MHz": 1.92, "highest_NQR_line_MHz": 0.994}, "B3": {"Vzz_1e21_V_per_m2": 1.52, "asymmetry": 0.29, "isotope": "11B", "quadrupole_coupling_size_MHz": 1.49, "highest_NQR_line_MHz": 0.756}, "B4": {"Vzz_1e21_V_per_m2": 1.37, "asymmetry": 0.37, "isotope": "11B", "quadrupole_coupling_size_MHz": 1.34, "highest_NQR_line_MHz": 0.685}}}, "structure": {"cell": {"a": 5.784, "b": 11.264, "c": 3.354}, "sites": [["Sc", "4g", 0.124, 0.1513, 0], ["Cu", "4g", 0.1339, 0.4108, 0], ["B", "4h", 0.0264, 0.695, 0.5], ["B", "4h", 0.1166, 0.5507, 0.5], ["B", "4h", 0.1346, 0.969, 0.5], ["B", "4h", 0.2106, 0.8137, 0.5]], "relaxed_in": "r²SCAN", "starting_structure": "a calculated one from the Open Quantum Materials Database"}, "ground_state": {"method": "r²SCAN", "program": "dft", "energy_above_hull_meV_per_atom": 50, "magnetic_order": "none"}, "notes_on_the_results": {"notes": ["Among the atoms of Cu, Vzz lies along 2 different directions.", "By Löwdin's projections, Cu's d orbitals hold 9.53 electrons, and dxy + dx²−y² − (dxz + dyz)/2 − dz² is 0.00, with z along the axis of Vzz. These counts move charge from anions to cations, so they compare only between sites with like neighbours, and to about 0.03 electron. A positive imbalance makes Vzz more positive, but uneven p orbitals, which aren't counted, often outweigh it.", "At Sc, B1, B2, B3 and B4, a coarser mesh of k-points may change the gradient by up to a quarter, or by 0.04 × 10²¹ V/m² where it is small."]}, "run_times": {"this_property": ["r²SCAN single point with electric field gradients, 2 runs (24 atoms): 12 s (832 k-points) and 15 s (396 k-points) on 16 vCPUs.", "r²SCAN single point (24 atoms, 396 k-points): 26 s on 16 vCPUs (Intel Xeon).", "Together these used 14 vCPU-minutes."]}}